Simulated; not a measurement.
{"formula": "Rh8Zn", "space_group": "I4/mmm", "property": "electric field gradients and quadrupole couplings", "method": {"name": "r²SCAN", "program": "dft", "known_error": "In our tests on 74 crystals, none a known magnet or with a U, 83 quadrupole couplings lay typically 10% from the measured ones, but small ones can be far off, and in four salts with nearly degenerate d orbitals Fe's Mössbauer splittings were mostly 1.6 to 3 times too large."}, "notes": ["The gradients are for atoms at rest. Vzz is the tensor's principal value of largest size. A coupling is the size of eQVzz/h, for the isotope's tabulated quadrupole moment Q (Stone, IAEA, INDC(NDS)-0833, 2021). A site's number counts its element's sites in the structure's order.", "The gradients are those of the magnetic state, whose order, uneven filling of the orbitals or slight distortion can give a site a gradient or an asymmetry that the structure's symmetry forbids. Where it makes a site's atoms differ, the largest is given. An NQR line leaves out the hyperfine field of that order, which would split it."], "caution": "Some of these results are doubtful; see the notes after them.", "structure": {"cell": {"a": 8.076, "c": 3.802}, "sites": [["Rh", "8h", 0.3324, 0.3324, 0], ["Rh", "8i", 0.334, 0, 0], ["Zn", "2a", 0, 0, 0]], "relaxed_in": "r²SCAN", "starting_structure": "a calculated one from the Open Quantum Materials Database"}, "values": {"sites": {"Rh1": {"Vzz_1e21_V_per_m2": 0.95, "asymmetry": 0.39}, "Rh2": {"Vzz_1e21_V_per_m2": 0.99, "asymmetry": 0.73}, "Zn": {"Vzz_1e21_V_per_m2": 0.14, "asymmetry": 0.0, "Vzz_axis": "along c", "isotope": "67Zn", "quadrupole_coupling_size_MHz": 0.416, "highest_NQR_line_MHz": 0.125}}}, "ground_state": {"method": "r²SCAN", "program": "dft", "energy_above_hull_meV_per_atom": 58, "magnetic_order": "ferromagnetic"}, "notes_on_the_results": {"notes": ["At Rh1 and Rh2, a coarser mesh of k-points may change the gradient by up to a quarter, or by 0.04 × 10²¹ V/m² where it is small.", "The remaining notes are on the crystal's structure and ground state.", "DFT often gives a metal weak moments that the real one lacks, so this one's may not be real.", "The ground state leaves out spin–orbit coupling, which is strong on Rh, and can change or remove the moments, and with them the order and any gap."]}, "run_times": {"this_property": ["r²SCAN single point with electric field gradients, 2 runs (9 atoms, spin-polarised): 36 s (1,536 k-points) and 63 s (3,000 k-points) on 16 vCPUs (AMD EPYC)."]}}